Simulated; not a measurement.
{"formula": "Ca2CrVO7", "space_group": "Cm", "property": "piezoelectric response", "method": {"name": "r²SCAN+U (U = 1 eV on Cr and 1 eV on V), from the Berry phases and stresses of strained cells, the Born charges and the vibrations at Γ, at 0 K, with those charges from Berry phases, and with the electronic permittivity in HSE06, in its magnetic order", "program": "dft", "known_error": "In our tests of r²SCAN on three crystals like wurtzite, d₃₃ was 2 to 20% from the measured one, and a soft crystal's coefficients, or those whose electrons' and atoms' parts largely cancel, can be much further off; none of those tests was on a magnet."}, "notes": ["Perturbation theory here doesn't take r²SCAN with spin, so the electronic permittivity, on which k² and g rest in part, is HSE06's. In our tests HSE06's electronic permittivity was 5% below the measured one in MnO, and 7 to 25% below PBEsol+U's in four oxides.", "The coefficients are the independent ones of one domain, in Voigt's notation, with x along a and y in the plane of a and b. e is for a held strain, and d for a free crystal. Both change sign in the inverted crystal.", "The remaining notes are on the crystal's structure and ground state.", "r²SCAN+U can choose the wrong magnetic order, or give one to a crystal that really has none."], "caution": "The crystal's structure or ground state is in some doubt; see the notes after the results.", "values": {"largest_longitudinal_e_C_per_m2": 0.44, "largest_longitudinal_d_pC_per_N": 5.0, "largest_shear_d_pC_per_N": 13.6, "size_of_hydrostatic_d_pC_per_N": 1.0, "largest_longitudinal_g_mV_m_per_N": 55.7, "largest_thickness_coupling_k2_percent": 1.5, "largest_shear_thickness_coupling_k2_percent": 3.1, "largest_clamped_film_e31f_C_per_m2": 0.42, "largest_harvesting_figure_GPa": 1.9, "e_C_per_m2": {"e11": 0.41, "e12": -0.08, "e13": -0.05, "e15": -0.2, "e24": 0.3, "e26": -0.06, "e31": 0.07, "e32": -0.04, "e33": -0.01, "e35": -0.01}, "d_pC_per_N": {"d11": 3.9, "d12": -0.9, "d13": -2.1, "d15": -3.1, "d24": 11.0, "d26": -8.0, "d31": 0.9, "d32": -1.0, "d33": 0.0, "d35": 0.4}, "elastic_constants_GPa": {"C11": 147, "C12": 55.3, "C13": 68.2, "C22": 98.6, "C23": 67.3, "C33": 114, "C44": 39.0, "C55": 45.1, "C66": 30.1, "C15": -7.7, "C25": 22.1, "C35": 5.1, "C46": 16.4}}, "structure": {"cell": {"a": 7.193, "b": 9.232, "c": 4.946, "beta": 101.7}, "sites": [["Ca", "4b", 0, 0.1969, 0], ["Cr", "2a", 0.2704, 0, 0.5884], ["V", "2a", 0.7221, 0, 0.4153], ["O", "2a", 0.1197, 0, 0.2867], ["O", "2a", 0.4969, 0, 0.5042], ["O", "2a", 0.8853, 0, 0.7145], ["O", "4b", 0.2418, 0.3495, 0.226], ["O", "4b", 0.2611, 0.1479, 0.7846]], "relaxed_in": "r²SCAN+U (U = 1 eV on Cr and 1 eV on V)", "starting_structure": "a calculated one from the Open Quantum Materials Database"}, "ground_state": {"method": "r²SCAN+U", "program": "dft", "energy_above_hull_meV_per_atom": 53, "magnetic_order": "ferromagnetic", "kind_of_order_is_decided_in_this_method": false}, "notes_on_the_results": {"notes": ["The longitudinal e is largest in size along (x, y, z) = (−0.98, 0.00, 0.22), at −0.44 C/m². Of that, −0.13 comes from the electrons with the atoms held, and −0.31 from the atoms' shifts.", "A plate's most nearly longitudinal thickness vibration has a coupling k² of up to 1.5%, with the plate's normal along (x, y, z) = (−0.99, 0.00, 0.17). Along it, the static permittivity with the cell held is 9.7, and the stiffness against stretching is 152 GPa. A shear thickness vibration's k² is up to 3.1%, with the normal along b. Its motion is along (x, y, z) = (0.80, 0.00, −0.60), with an e of 0.23 C/m² in size and a stiffness at zero field of 17.6 GPa. The static permittivity along that normal is 10.2.", "In a film that its substrate holds in the plane, the transverse coefficient e₃₁,f, which is the charge on its faces for a stretch in the plane, is up to 0.42 C/m² in size, with the film's normal along (x, y, z) = (−0.36, 0.93, 0.07). With that normal, e₃₁,f is −0.42 C/m² for a stretch along (x, y, z) = (0.81, 0.35, −0.47), against −0.01 for one across that. Of the −0.42, −0.03 comes from the electrons with the atoms held, and −0.39 from the atoms' shifts, to which the vibration at 740 cm⁻¹ (73% O and 24% Cr, by kinetic energy) gives −0.45. The harvesting figure e₃₁,f²/ε is up to 1.9 GPa, with the normal along (x, y, z) = (−0.36, 0.93, 0.08), where the film's relative permittivity is 10.3.", "In size, the largest longitudinal d is 5.0 pC/N, along (x, y, z) = (−0.31, 0.83, 0.47). The largest voltage coefficient g of a plate with electrodes on its faces, which is d over the free crystal's permittivity, both along its normal, is 55.7 mV m/N, along (x, y, z) = (−0.30, 0.81, 0.50). The largest shear coefficient of any cut is 13.6 pC/N in size, with the field along b, and the shear in a plane that contains the field. The hydrostatic coefficient, which is the polarisation that an equal pressure on all sides gives, is 1.0 pC/N in size.", "For comparison, the crystal was relaxed again and calculated wholly in PBEsol, with a U of 2.8 eV on Cr and 2.4 eV on V. Its volume there is 1.0% smaller. Its gap on the k-mesh is then 0.52 eV. That gives a largest longitudinal e of 0.56 C/m² and d of 5.8 pC/N. That relaxation, and any run in PBEsol with phonons or Berry phases, count in this record's times, but not in its values.", "The remaining notes are on the crystal's structure and ground state.", "The magnetic order is undecided, since the lowest states are too close to rank with confidence.", "The gap depends on the order: in r²SCAN+U and on the same k-points, another state, with opposed spins and no net moment, has a gap that is 0.23 eV wider.", "In our tests on oxides of tetravalent or pentavalent Cr, so narrow a gap in r²SCAN with a U was typically a quarter of HSE06's. So it may be several times too narrow, though the only one that we could set against measurement was too wide."]}, "run_times": {"this_property": ["r²SCAN+U finite-difference Γ-point phonons with their ground state (11 atoms, 256 k-points, spin-polarised): 29 min on 16 vCPUs (Intel Xeon).", "r²SCAN+U single point with Berry-phase polarisation, 48 runs (11 atoms, spin-polarised): from 14 s (392 k-points) to 3.1 min (576 k-points) on 16 vCPUs, summing to 39 min.", "HSE06 single point (11 atoms, 48 k-points, spin-polarised): 4.4 min on 16 vCPUs (Intel Xeon).", "HSE06 DFPT permittivity and Born charges with their ground state (11 atoms, 48 k-points, further k-points of its own for the field's response, spin-polarised): 4.6 min on 32 vCPUs (Intel Xeon).", "PBEsol+U single point, 5 runs (11 atoms, spin-polarised): from 5 s (36 k-points, light settings) to 29 s (60 k-points) on 4 vCPUs (Intel Xeon), summing to 98 s.", "PBEsol+U search for the lowest filling of the orbitals, 2 runs (11 atoms, 16 k-points, spin-polarised, light settings): 5 to 37 s each on 4 vCPUs (Intel Xeon).", "PBEsol+U relaxation (11 atoms, 120 k-points, spin-polarised, 6 steps): 30 s on 16 vCPUs (Intel Xeon).", "PBEsol+U single point with band energies, 2 runs (11 atoms, 256 k-points, spin-polarised): 12 s (bands at 15 k-points) and 25 s (bands at 222 k-points) on 16 vCPUs.", "PBEsol+U DFPT Γ-point phonons, permittivity and Born charges with their ground state (11 atoms, 256 k-points, further k-points of its own for the field's response, spin-polarised): 3.1 min on 16 vCPUs (Intel Xeon).", "PBEsol+U single point with Berry-phase polarisation, 9 runs (11 atoms, 576 k-points, spin-polarised): 20 to 95 s each on 16 vCPUs, summing to 8.0 min.", "Together these used 25 vCPU-hours."]}}